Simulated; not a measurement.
{"material": "amorphous In₂Ti₂O₇ on Ge₇Sn", "family": "amorphous insulators on silicon, germanium and other cubic channels", "design": {"channel": "Ge7Sn", "host": "In", "guest": "Ti", "share": 0.5, "nitrogen": 0}, "what": "one periodic stack of amorphous In₂Ti₂O₇ and Ge₇Sn(001), with two interfaces", "formula": "In26Sn12Ti26Ge76O107", "method": "A stack is periodic, with two abrupt interfaces on Ge₇Sn(001), and has no native oxide, interlayer, hydrogen or fixed charge. The insulator has just enough extra anions to take the electrons of the faces' cut bonds. The channel is an unstrained, ordered cell of eight atoms, and not a random alloy. The insulator was melted and quenched between the faces by the learned potential PET-MAD, with every mass set to 25 u, under restraints that keep the channel whole, its back bonds free of anions, the anions apart and the film unpolarised. Then r²SCAN relaxed it for up to about eight steps at one k-point, with the channel's inner planes held, and lined up the two sides by the potentials at their atoms. The insulator's edges are medians over 6 cells of the glass alone, which PET-MAD quenched and r²SCAN relaxed. They are from PBE0 with 1/ε∞ of exact exchange, in one snapshot of PET-MAD's zero-point and 300 K vibrations. The channel's edges are HSE06's at r²SCAN's lattice, with the valence edge raised as spin–orbit coupling raises r²SCAN's. The code is our DFT code, but for the channel's lattice and spin–orbit shift and the glass's ε∞, which are VASP's.", "check_against_measurements": {"summary": "This method failed its check, against internal photoemission from one group on 12 channels and photoemission from seven groups on silicon. Between channels, a change in the insulator's conduction edge over the channel's valence edge was 0.68 eV off (root mean square), where 0.5 was allowed and predicting no change gives 0.70. A change of insulator was 0.69 eV off for electrons, against 0.64, and 0.87 for holes, against 0.92. Without silica, both were about twice as far off as predicting no change. Against internal photoemission, the conduction edges of insulators other than silica lay 0.5 eV too low on silicon, on average, and 0.5 eV too high on germanium. Barriers for holes were 0.7 eV too high on average, and Al₂O₃'s and HfO₂'s on silicon 0.9 to 2.3 eV too high. Nine of the alloy channels weren't compared, SiGe among them. The channel's gap, which the barrier for electrons subtracts, is unchecked, as are the density, the permittivity and the bonds.", "properties": {}}, "caveats": ["The potential feels no long-range field, and it sets where the ions near the interface end up, and so the interface's dipole. Melting eight pairs again in r²SCAN moved their mean barriers by up to 0.7 eV, and the standard errors leave that out.", "A stack has a gap if r²SCAN gives it over 0.3 eV at its one k-point. The others are averaged in, and the mean is unsound if they are the majority.", "By our own rule, a cell is partly crystallised if its cations' strongest Bragg peak is over half a perfect crystal's. Glassy ones have 0.15 to 0.4 of it, and some lie between.", "The hybrid's gaps of these glasses can miss those of real films by about 2 eV either way. Silica's is 9.9 eV against a measured 8.9 (Afanas'ev and Stesmans, 2000)."], "caution": "Some of these results are doubtful; see the notes after them.", "this_stack": {"electron_barrier_ev": 0.893, "hole_barrier_ev": 3.491, "r2scan_gap_at_one_k_point_ev": 0.463}, "mean_of_all_stacks": {"electron_barrier_ev": 0.97, "hole_barrier_ev": 3.413, "percent_with_a_gap": 90.0}, "partly_crystallised": false, "strongest_bragg_peak_of_the_cations": 0.405, "mean_atom_of_the_channel_faces": {"bonds_to_insulator_anions": 2.188, "bonds_to_insulator_cations": 0.0, "bonds_along_the_face": 0.125, "share_with_under_four_bonds": 0.0}, "largest_force_left_ev_angstrom": 0.301, "quench_ps": 13.8, "structure_from_learned_potential": {"lattice_angstrom": [[11.592, 0.0, 0.0], [0.0, 11.592, 0.0], [0.0, 0.0, 32.951]], "sites_fractional": [["Ge", 0.9896, 0.9766, 0.4459], ["Ge", 0.2631, 0.2866, 0.4506], ["Ge", 0.9572, 0.4457, 0.4684], ["Ge", 0.2697, 0.7669, 0.4396], ["Ge", 0.4848, 0.9665, 0.4368], ["Ge", 0.7655, 0.3125, 0.4634], ["Ge", 0.4833, 0.4795, 0.449], ["Ge", 0.7698, 0.7655, 0.4379], ["Ge", 0.1155, 0.3843, 0.4033], ["Sn", 0.3656, 0.1318, 0.4015], ["Ge", 0.1246, 0.8752, 0.3981], ["Sn", 0.381, 0.6153, 0.3963], ["Ge", 0.6274, 0.3732, 0.4034], ["Sn", 0.8608, 0.1396, 0.4078], ["Ge", 0.6298, 0.8698, 0.3929], ["Sn", 0.8975, 0.5997, 0.4046], ["Ge", 0.0015, 0.2513, 0.3565], ["Ge", 0.245, 0.9986, 0.3532], ["Ge", 0.0032, 0.748, 0.3542], ["Ge", 0.2398, 0.4926, 0.3532], ["Ge", 0.5057, 0.2522, 0.3551], ["Ge", 0.7524, 0.0033, 0.353], ["Ge", 0.5042, 0.7501, 0.3508], ["Ge", 0.7481, 0.4954, 0.3556], ["Ge", 0.125, 0.125, 0.3093], ["Ge", 0.375, 0.375, 0.3093], ["Ge", 0.125, 0.625, 0.3093], ["Ge", 0.375, 0.875, 0.3093], ["Ge", 0.625, 0.125, 0.3093], ["Ge", 0.875, 0.375, 0.3093], ["Ge", 0.625, 0.625, 0.3093], ["Ge", 0.875, 0.875, 0.3093], ["Ge", 0.0041, 0.9959, 0.2668], ["Ge", 0.2459, 0.2541, 0.2668], ["Ge", 0.0041, 0.4959, 0.2668], ["Ge", 0.2459, 0.7541, 0.2668], ["Ge", 0.5041, 0.9959, 0.2668], ["Ge", 0.7459, 0.2541, 0.2668], ["Ge", 0.5041, 0.4959, 0.2668], ["Ge", 0.7459, 0.7541, 0.2668], ["Ge", 0.125, 0.375, 0.2213], ["Sn", 0.375, 0.125, 0.2213], ["Ge", 0.125, 0.875, 0.2213], ["Sn", 0.375, 0.625, 0.2213], ["Ge", 0.625, 0.375, 0.2213], ["Sn", 0.875, 0.125, 0.2213], ["Ge", 0.625, 0.875, 0.2213], ["Sn", 0.875, 0.625, 0.2213], ["Ge", 0.0041, 0.2541, 0.1759], ["Ge", 0.2459, 0.9959, 0.1759], ["Ge", 0.0041, 0.7541, 0.1759], ["Ge", 0.2459, 0.4959, 0.1759], ["Ge", 0.5041, 0.2541, 0.1759], ["Ge", 0.7459, 0.9959, 0.1759], ["Ge", 0.5041, 0.7541, 0.1759], ["Ge", 0.7459, 0.4959, 0.1759], ["Ge", 0.125, 0.125, 0.1334], ["Ge", 0.375, 0.375, 0.1334], ["Ge", 0.125, 0.625, 0.1334], ["Ge", 0.375, 0.875, 0.1334], ["Ge", 0.625, 0.125, 0.1334], ["Ge", 0.875, 0.375, 0.1334], ["Ge", 0.625, 0.625, 0.1334], ["Ge", 0.875, 0.875, 0.1334], ["Ge", 0.0046, 0.0014, 0.0891], ["Ge", 0.2504, 0.2527, 0.0905], ["Ge", 0.9989, 0.5029, 0.0886], ["Ge", 0.2407, 0.7623, 0.0866], ["Ge", 0.5032, 0.9975, 0.0903], ["Ge", 0.7421, 0.2594, 0.0911], ["Ge", 0.4955, 0.5045, 0.0908], ["Ge", 0.7583, 0.7422, 0.0899], ["Ge", 0.126, 0.378, 0.0484], ["Sn", 0.3971, 0.1462, 0.0424], ["Ge", 0.1268, 0.8956, 0.0382], ["Sn", 0.3721, 0.6323, 0.0414], ["Ge", 0.6089, 0.3721, 0.048], ["Sn", 0.884, 0.1474, 0.0456], ["Ge", 0.6324, 0.8713, 0.0518], ["Sn", 0.8695, 0.6126, 0.0336], ["Ge", 0.0253, 0.2603, 0.9958], ["Ge", 0.234, 0.0604, 0.996], ["Ge", 0.9729, 0.7959, 0.9924], ["Ge", 0.2519, 0.4803, 0.001], ["Ge", 0.4709, 0.3073, 0.9849], ["Ge", 0.7619, 0.9911, 0.0113], ["Ge", 0.5374, 0.7411, 0.0034], ["Ge", 0.6915, 0.4924, 0.9897], ["O", 0.9238, 0.5117, 0.691], ["O", 0.5976, 0.0424, 0.5616], ["O", 0.8501, 0.4366, 0.596], ["Ti", 0.9216, 0.5563, 0.5606], ["O", 0.6964, 0.2365, 0.504], ["O", 0.7613, 0.7548, 0.9219], ["O", 0.9648, 0.6987, 0.537], ["Ti", 0.5338, 0.3846, 0.6687], ["O", 0.0617, 0.7854, 0.6454], ["Ti", 0.1343, 0.6623, 0.9302], ["O", 0.2881, 0.6653, 0.6502], ["O", 0.2577, 0.1772, 0.6297], ["O", 0.0049, 0.0032, 0.8319], ["O", 0.8071, 0.0205, 0.5226], ["Ti", 0.9399, 0.3002, 0.8103], ["In", 0.2851, 0.8805, 0.9187], ["O", 0.2547, 0.0358, 0.8034], ["O", 0.7681, 0.3667, 0.7998], ["In", 0.4596, 0.6683, 0.7694], ["O", 0.0792, 0.0524, 0.6876], ["O", 0.9601, 0.7324, 0.7172], ["In", 0.8025, 0.6354, 0.7124], ["O", 0.7016, 0.0627, 0.9683], ["In", 0.0493, 0.4391, 0.7298], ["Ti", 0.3251, 0.5503, 0.696], ["O", 0.121, 0.1515, 0.9778], ["O", 0.0056, 0.7766, 0.9375], ["Ti", 0.2027, 0.3337, 0.8237], ["Ti", 0.8743, 0.6848, 0.8943], ["O", 0.9354, 0.7862, 0.8548], ["O", 0.8079, 0.1164, 0.6109], ["O", 0.6434, 0.6389, 0.9857], ["O", 0.1909, 0.6879, 0.8796], ["O", 0.2308, 0.7593, 0.9574], ["In", 0.1898, 0.0073, 0.7436], ["O", 0.8861, 0.9126, 0.6706], ["O", 0.3273, 0.6272, 0.5645], ["Ti", 0.0198, 0.8636, 0.6975], ["Ti", 0.7196, 0.5508, 0.609], ["Ti", 0.8904, 0.0647, 0.5687], ["O", 0.8599, 0.8964, 0.9868], ["O", 0.3449, 0.1053, 0.7267], ["In", 0.5735, 0.775, 0.6758], ["Ti", 0.6608, 0.0855, 0.5142], ["O", 0.3227, 0.2917, 0.7908], ["O", 0.1417, 0.9716, 0.8888], ["O", 0.9986, 0.1756, 0.5644], ["O", 0.0715, 0.5501, 0.5897], ["Ti", 0.3139, 0.0394, 0.6026], ["Ti", 0.1593, 0.0849, 0.8445], ["O", 0.164, 0.5337, 0.6932], ["O", 0.9775, 0.5669, 0.9167], ["O", 0.6412, 0.9617, 0.8938], ["In", 0.7125, 0.5359, 0.8154], ["O", 0.4576, 0.019, 0.6208], ["Ti", 0.4161, 0.6295, 0.6081], ["O", 0.074, 0.3917, 0.7913], ["O", 0.9412, 0.9148, 0.5837], ["O", 0.8665, 0.0904, 0.7286], ["Ti", 0.3167, 0.8116, 0.6728], ["O", 0.925, 0.2904, 0.4666], ["O", 0.7625, 0.5896, 0.5536], ["Ti", 0.6312, 0.3429, 0.915], ["Ti", 0.2237, 0.6332, 0.8273], ["O", 0.6624, 0.9112, 0.6406], ["O", 0.5878, 0.7747, 0.7925], ["O", 0.5698, 0.2501, 0.7724], ["Ti", 0.0025, 0.1851, 0.7156], ["O", 0.1339, 0.0296, 0.5894], ["Ti", 0.6149, 0.8136, 0.9148], ["In", 0.4248, 0.1295, 0.7898], ["In", 0.3335, 0.8363, 0.5272], ["O", 0.957, 0.2448, 0.6603], ["O", 0.3892, 0.9555, 0.8777], ["O", 0.313, 0.0154, 0.5465], ["O", 0.7614, 0.4316, 0.9402], ["O", 0.4673, 0.7799, 0.6233], ["O", 0.2325, 0.7202, 0.4903], ["O", 0.3306, 0.5446, 0.7557], ["O", 0.5254, 0.5529, 0.492], ["O", 0.5611, 0.427, 0.962], ["O", 0.0997, 0.6637, 0.7997], ["In", 0.0386, 0.5981, 0.6493], ["O", 0.7986, 0.5801, 0.867], ["In", 0.8521, 0.8306, 0.5236], ["O", 0.6105, 0.4006, 0.8677], ["O", 0.9159, 0.3651, 0.8623], ["O", 0.636, 0.014, 0.7201], ["O", 0.6901, 0.7833, 0.7234], ["O", 0.0478, 0.9848, 0.4961], ["O", 0.5127, 0.8226, 0.9589], ["In", 0.7277, 0.2978, 0.7383], ["O", 0.1991, 0.8514, 0.7084], ["O", 0.0221, 0.4895, 0.5154], ["O", 0.437, 0.8938, 0.6951], ["In", 0.6611, 0.2428, 0.8307], ["O", 0.5061, 0.1652, 0.8469], ["O", 0.7999, 0.4591, 0.4785], ["O", 0.02, 0.9098, 0.7567], ["O", 0.6544, 0.4117, 0.6314], ["O", 0.5395, 0.7446, 0.8772], ["O", 0.3134, 0.0362, 0.9501], ["O", 0.7001, 0.649, 0.6576], ["O", 0.4349, 0.505, 0.6478], ["O", 0.9802, 0.3315, 0.9504], ["O", 0.7134, 0.8266, 0.5706], ["In", 0.8051, 0.2978, 0.631], ["O", 0.5732, 0.0201, 0.4766], ["O", 0.7138, 0.7573, 0.4885], ["Ti", 0.9099, 0.4232, 0.913], ["In", 0.4711, 0.8594, 0.8336], ["Ti", 0.9901, 0.9255, 0.8785], ["In", 0.1451, 0.1041, 0.5261], ["In", 0.4927, 0.0609, 0.6856], ["O", 0.548, 0.5276, 0.7945], ["O", 0.7184, 0.2227, 0.6807], ["Ti", 0.9114, 0.0386, 0.7795], ["O", 0.878, 0.6442, 0.6154], ["O", 0.8447, 0.1624, 0.8097], ["O", 0.0543, 0.1271, 0.7652], ["O", 0.5693, 0.5953, 0.5885], ["O", 0.4792, 0.2331, 0.6671], ["Ti", 0.7412, 0.0625, 0.9153], ["O", 0.0727, 0.2232, 0.8361], ["In", 0.0773, 0.1589, 0.6286], ["O", 0.8851, 0.8624, 0.4591], ["O", 0.8259, 0.6234, 0.7759], ["O", 0.7993, 0.9187, 0.7853], ["O", 0.7173, 0.2113, 0.8957], ["In", 0.1542, 0.6252, 0.5392], ["O", 0.3779, 0.8703, 0.4628], ["O", 0.3311, 0.3652, 0.9779], ["O", 0.1706, 0.5361, 0.9605], ["O", 0.259, 0.1946, 0.8661], ["O", 0.3445, 0.7345, 0.8141], ["In", 0.9497, 0.7552, 0.7862], ["O", 0.3791, 0.3929, 0.7058], ["O", 0.2084, 0.2422, 0.4978], ["In", 0.7642, 0.0461, 0.675], ["O", 0.3744, 0.3823, 0.4674], ["In", 0.2968, 0.244, 0.688], ["O", 0.5022, 0.8171, 0.545], ["In", 0.4555, 0.4, 0.7655], ["Ti", 0.1067, 0.8734, 0.6008], ["Ti", 0.5729, 0.904, 0.5876], ["O", 0.2577, 0.9074, 0.6301], ["In", 0.4046, 0.1288, 0.8973], ["O", 0.8865, 0.0097, 0.9062], ["In", 0.6087, 0.664, 0.5288], ["O", 0.503, 0.2382, 0.9356], ["O", 0.4284, 0.684, 0.7065], ["Ti", 0.6548, 0.8974, 0.7623], ["O", 0.1343, 0.2838, 0.7092], ["O", 0.524, 0.9792, 0.7893], ["In", 0.818, 0.8108, 0.6232], ["O", 0.2392, 0.4737, 0.8416], ["O", 0.6085, 0.4254, 0.7153], ["O", 0.9153, 0.3096, 0.745], ["O", 0.1759, 0.8021, 0.5614]]}, "structure_after_r2scan": {"lattice_angstrom": [[11.592, 0.0, 0.0], [0.0, 11.592, 0.0], [0.0, 0.0, 32.951]], "sites_fractional": [["Ge", 0.9749, 0.9857, 0.4399], ["Ge", 0.2345, 0.2975, 0.4468], ["Ge", 0.8968, 0.4989, 0.481], ["Ge", 0.257, 0.7749, 0.4414], ["Ge", 0.4769, 0.9637, 0.4369], ["Ge", 0.7226, 0.3487, 0.4658], ["Ge", 0.4519, 0.4956, 0.4466], ["Ge", 0.7648, 0.7564, 0.4341], ["Ge", 0.0929, 0.3986, 0.3956], ["Sn", 0.3577, 0.1366, 0.4028], ["Ge", 0.12, 0.8851, 0.3972], ["Sn", 0.3574, 0.6277, 0.3936], ["Ge", 0.608, 0.3942, 0.4038], ["Sn", 0.8399, 0.1516, 0.4067], ["Ge", 0.6217, 0.8697, 0.3916], ["Sn", 0.908, 0.5911, 0.4023], ["Ge", 0.9942, 0.246, 0.3543], ["Ge", 0.247, 0.0005, 0.3522], ["Ge", 0.0055, 0.7492, 0.3537], ["Ge", 0.236, 0.4884, 0.3499], ["Ge", 0.5041, 0.2531, 0.3559], ["Ge", 0.7518, 0.0026, 0.3528], ["Ge", 0.5, 0.7481, 0.3498], ["Ge", 0.7469, 0.4957, 0.3551], ["Ge", 0.125, 0.125, 0.3093], ["Ge", 0.375, 0.375, 0.3093], ["Ge", 0.125, 0.625, 0.3093], ["Ge", 0.375, 0.875, 0.3093], ["Ge", 0.625, 0.125, 0.3093], ["Ge", 0.875, 0.375, 0.3093], ["Ge", 0.625, 0.625, 0.3093], ["Ge", 0.875, 0.875, 0.3093], ["Ge", 0.0041, 0.9959, 0.2668], ["Ge", 0.2459, 0.2541, 0.2668], ["Ge", 0.0041, 0.4959, 0.2668], ["Ge", 0.2459, 0.7541, 0.2668], ["Ge", 0.5041, 0.9959, 0.2668], ["Ge", 0.7459, 0.2541, 0.2668], ["Ge", 0.5041, 0.4959, 0.2668], ["Ge", 0.7459, 0.7541, 0.2668], ["Ge", 0.125, 0.375, 0.2213], ["Sn", 0.375, 0.125, 0.2213], ["Ge", 0.125, 0.875, 0.2213], ["Sn", 0.375, 0.625, 0.2213], ["Ge", 0.625, 0.375, 0.2213], ["Sn", 0.875, 0.125, 0.2213], ["Ge", 0.625, 0.875, 0.2213], ["Sn", 0.875, 0.625, 0.2213], ["Ge", 0.0041, 0.2541, 0.1759], ["Ge", 0.2459, 0.9959, 0.1759], ["Ge", 0.0041, 0.7541, 0.1759], ["Ge", 0.2459, 0.4959, 0.1759], ["Ge", 0.5041, 0.2541, 0.1759], ["Ge", 0.7459, 0.9959, 0.1759], ["Ge", 0.5041, 0.7541, 0.1759], ["Ge", 0.7459, 0.4959, 0.1759], ["Ge", 0.125, 0.125, 0.1334], ["Ge", 0.375, 0.375, 0.1334], ["Ge", 0.125, 0.625, 0.1334], ["Ge", 0.375, 0.875, 0.1334], ["Ge", 0.625, 0.125, 0.1334], ["Ge", 0.875, 0.375, 0.1334], ["Ge", 0.625, 0.625, 0.1334], ["Ge", 0.875, 0.875, 0.1334], ["Ge", 0.0038, 0.0025, 0.0882], ["Ge", 0.2546, 0.2483, 0.0912], ["Ge", 0.001, 0.4968, 0.0869], ["Ge", 0.236, 0.7628, 0.0877], ["Ge", 0.5043, 0.9973, 0.0907], ["Ge", 0.7412, 0.2608, 0.0902], ["Ge", 0.4898, 0.5081, 0.0922], ["Ge", 0.7567, 0.741, 0.0884], ["Ge", 0.1333, 0.3697, 0.0478], ["Sn", 0.399, 0.1418, 0.0419], ["Ge", 0.1252, 0.8897, 0.0374], ["Sn", 0.3625, 0.6322, 0.0417], ["Ge", 0.6088, 0.3861, 0.0497], ["Sn", 0.8796, 0.1442, 0.0429], ["Ge", 0.6308, 0.8723, 0.0502], ["Sn", 0.877, 0.6153, 0.0307], ["Ge", 0.0388, 0.2441, 0.9972], ["Ge", 0.2424, 0.044, 0.9986], ["Ge", 0.9795, 0.7903, 0.9884], ["Ge", 0.2604, 0.4707, 0.0006], ["Ge", 0.4917, 0.3043, 0.9893], ["Ge", 0.7669, 0.9806, 0.0088], ["Ge", 0.5189, 0.7508, 0.0042], ["Ge", 0.6827, 0.5145, 0.9955], ["O", 0.9334, 0.4792, 0.6888], ["O", 0.6018, 0.0519, 0.5563], ["O", 0.8295, 0.4341, 0.5992], ["Ti", 0.9119, 0.5642, 0.5793], ["O", 0.6572, 0.2518, 0.5004], ["O", 0.7708, 0.7124, 0.9218], ["O", 0.954, 0.7253, 0.5528], ["Ti", 0.5275, 0.3563, 0.6709], ["O", 0.077, 0.7931, 0.6423], ["Ti", 0.1421, 0.6447, 0.929], ["O", 0.2703, 0.6392, 0.6522], ["O", 0.2654, 0.158, 0.6322], ["O", 0.0246, 0.9723, 0.8313], ["O", 0.8111, 0.0525, 0.5167], ["Ti", 0.9545, 0.2688, 0.8114], ["In", 0.3217, 0.8611, 0.9255], ["O", 0.2666, 0.007, 0.8058], ["O", 0.7734, 0.3419, 0.8003], ["In", 0.4695, 0.6467, 0.7696], ["O", 0.0819, 0.023, 0.6851], ["O", 0.9856, 0.7076, 0.7105], ["In", 0.8217, 0.6177, 0.702], ["O", 0.705, 0.0447, 0.9646], ["In", 0.0476, 0.4141, 0.732], ["Ti", 0.3284, 0.526, 0.6997], ["O", 0.1281, 0.1304, 0.98], ["O", 0.0142, 0.7657, 0.9337], ["Ti", 0.2148, 0.3033, 0.8253], ["Ti", 0.8837, 0.6564, 0.8902], ["O", 0.9496, 0.7604, 0.852], ["O", 0.779, 0.1082, 0.6139], ["O", 0.6154, 0.6489, 0.979], ["O", 0.1996, 0.6574, 0.8784], ["O", 0.2369, 0.7404, 0.9569], ["In", 0.1987, 0.9764, 0.7471], ["O", 0.884, 0.8912, 0.6699], ["O", 0.3122, 0.6272, 0.5634], ["Ti", 0.0249, 0.8589, 0.693], ["Ti", 0.6762, 0.5196, 0.6102], ["Ti", 0.8597, 0.0545, 0.5717], ["O", 0.8586, 0.8816, 0.9827], ["O", 0.3494, 0.077, 0.7288], ["In", 0.5771, 0.7493, 0.6728], ["Ti", 0.6589, 0.0963, 0.5086], ["O", 0.3303, 0.2613, 0.791], ["O", 0.1548, 0.9447, 0.8906], ["O", 0.9767, 0.1648, 0.5687], ["O", 0.068, 0.5542, 0.5965], ["Ti", 0.3392, 0.0229, 0.6007], ["Ti", 0.1735, 0.0546, 0.848], ["O", 0.1699, 0.5104, 0.7007], ["O", 0.9878, 0.5484, 0.914], ["O", 0.6531, 0.9118, 0.8956], ["In", 0.728, 0.5207, 0.807], ["O", 0.4842, 0.0004, 0.6221], ["Ti", 0.3991, 0.6004, 0.6086], ["O", 0.0849, 0.3598, 0.7918], ["O", 0.9635, 0.9426, 0.5908], ["O", 0.8738, 0.0616, 0.7294], ["Ti", 0.3181, 0.7891, 0.6708], ["O", 0.8789, 0.3462, 0.4677], ["O", 0.7522, 0.6232, 0.5717], ["Ti", 0.6536, 0.3182, 0.9172], ["Ti", 0.2401, 0.605, 0.8269], ["O", 0.6668, 0.8677, 0.6335], ["O", 0.604, 0.7456, 0.7933], ["O", 0.5737, 0.2226, 0.7741], ["Ti", 0.0046, 0.1588, 0.7151], ["O", 0.1654, 0.0379, 0.578], ["Ti", 0.6212, 0.7678, 0.9204], ["In", 0.4327, 0.0985, 0.7923], ["In", 0.3593, 0.7907, 0.5296], ["O", 0.9552, 0.2058, 0.6587], ["O", 0.4019, 0.9385, 0.8785], ["O", 0.3693, 0.9633, 0.5528], ["O", 0.7952, 0.3844, 0.932], ["O", 0.4512, 0.7376, 0.6253], ["O", 0.2268, 0.7093, 0.4895], ["O", 0.3403, 0.521, 0.7593], ["O", 0.4895, 0.5843, 0.4878], ["O", 0.5968, 0.4191, 0.9618], ["O", 0.1185, 0.6332, 0.7973], ["In", 0.0657, 0.6035, 0.6586], ["O", 0.8113, 0.5625, 0.8584], ["In", 0.8665, 0.8424, 0.5155], ["O", 0.6164, 0.3731, 0.871], ["O", 0.9344, 0.3382, 0.8605], ["O", 0.6423, 0.9815, 0.7178], ["O", 0.698, 0.7531, 0.72], ["O", 0.0271, 0.9753, 0.4922], ["O", 0.4926, 0.8197, 0.9563], ["In", 0.7316, 0.2759, 0.7413], ["O", 0.2103, 0.833, 0.708], ["O", 0.9809, 0.5115, 0.5268], ["O", 0.4427, 0.8664, 0.6923], ["In", 0.6613, 0.2269, 0.8329], ["O", 0.5105, 0.14, 0.8487], ["O", 0.7372, 0.4897, 0.4944], ["O", 0.0273, 0.8818, 0.755], ["O", 0.6371, 0.3685, 0.629], ["O", 0.5451, 0.7099, 0.8809], ["O", 0.3233, 0.0246, 0.952], ["O", 0.6736, 0.5958, 0.6582], ["O", 0.4244, 0.4791, 0.6497], ["O", 0.0141, 0.3105, 0.9495], ["O", 0.7573, 0.8887, 0.5654], ["In", 0.8066, 0.2864, 0.6358], ["O", 0.5793, 0.0107, 0.4732], ["O", 0.7316, 0.7417, 0.4877], ["Ti", 0.9372, 0.3944, 0.9121], ["In", 0.4906, 0.8342, 0.8375], ["Ti", 0.0046, 0.8943, 0.8793], ["In", 0.0959, 0.1138, 0.5231], ["In", 0.4941, 0.0347, 0.6879], ["O", 0.5595, 0.504, 0.7928], ["O", 0.7242, 0.2043, 0.6848], ["Ti", 0.9227, 0.0087, 0.7808], ["O", 0.8928, 0.646, 0.6334], ["O", 0.8601, 0.1331, 0.8095], ["O", 0.0646, 0.0974, 0.7628], ["O", 0.5423, 0.551, 0.5823], ["O", 0.4795, 0.2062, 0.6709], ["Ti", 0.7464, 0.0267, 0.9125], ["O", 0.086, 0.1899, 0.8353], ["In", 0.0872, 0.1385, 0.6259], ["O", 0.8765, 0.8642, 0.4511], ["O", 0.8465, 0.5969, 0.7674], ["O", 0.8073, 0.8919, 0.7835], ["O", 0.719, 0.1736, 0.8929], ["In", 0.1295, 0.6378, 0.542], ["O", 0.3788, 0.8607, 0.4639], ["O", 0.3583, 0.3718, 0.9777], ["O", 0.1768, 0.5174, 0.959], ["O", 0.2694, 0.175, 0.8677], ["O", 0.3602, 0.7111, 0.8158], ["In", 0.9701, 0.7227, 0.782], ["O", 0.3786, 0.3675, 0.7089], ["O", 0.1831, 0.2338, 0.4922], ["In", 0.7705, 0.0291, 0.6758], ["O", 0.3481, 0.3908, 0.4642], ["In", 0.2963, 0.2174, 0.6913], ["O", 0.5385, 0.7943, 0.548], ["In", 0.461, 0.3743, 0.7675], ["Ti", 0.1216, 0.8836, 0.5982], ["Ti", 0.588, 0.9116, 0.5825], ["O", 0.2692, 0.9015, 0.6289], ["In", 0.4155, 0.1159, 0.9014], ["O", 0.8945, 0.9808, 0.9026], ["In", 0.6271, 0.629, 0.5233], ["O", 0.518, 0.2274, 0.9409], ["O", 0.4285, 0.6596, 0.7065], ["Ti", 0.6657, 0.866, 0.7606], ["O", 0.1314, 0.2606, 0.7071], ["O", 0.534, 0.9479, 0.7892], ["In", 0.8392, 0.804, 0.6138], ["O", 0.2541, 0.4458, 0.8407], ["O", 0.6069, 0.3965, 0.7159], ["O", 0.9212, 0.28, 0.7454], ["O", 0.1786, 0.8083, 0.5579]]}, "definitions": "The barrier for holes is the channel's valence edge less the insulator's, and that for electrons is the insulator's conduction edge less the channel's. By our own rule, the glass's valence edge passes over one filled level for every 20 anions, which in oxides usually puts it 0.2 to 0.7 eV under the highest, and with nitrogen can put it further. Its conduction edge passes over up to as many empty levels that are spread over fewer than ten atoms.", "notes_on_the_results": {"caveats": ["The channel has next to no gap in this calculation, and any that the real one has would lower the barrier for electrons."]}, "run_times": ["r²SCAN and HSE06 on the channel's crystal in our DFT code (8 atoms): 55 s on 16 vCPUs (Intel Xeon).", "melt, quench and vibrations of the glass with PET-MAD, 6 runs (110 atoms): 2,303 to 4,123 s each on 4 vCPUs (AMD EPYC).", "r²SCAN relaxation of the glass in our DFT code, 6 runs (110 atoms): 194 to 642 s each on 16 vCPUs (AMD EPYC).", "levels of the glass in our DFT code, once with HSE06 and twice with dielectric-dependent PBE0, 6 runs (110 atoms): 297 to 494 s each on 16 vCPUs (AMD EPYC).", "melt and quench of the insulator on the channel with PET-MAD, 10 runs (247 atoms): 1,132 to 3,773 s each on 16 vCPUs (AMD EPYC).", "r²SCAN relaxation of the stack in our DFT code, 10 runs (247 atoms): 368 to 1,317 s each on 16 vCPUs (AMD EPYC, Intel Xeon)."]}